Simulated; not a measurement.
{"material": "TaB on GaP(001)", "family": "metallic compounds on III–V and II–VI semiconductors", "design": {"semiconductor": "GaP", "face": "(001)", "contact": "TaB"}, "name": "TaB on GaP(001)", "semiconductor": "GaP", "semiconductor_face": "(001)", "contact": "TaB", "contact_structure": "relaxed from COD 2310099", "contact_space_group": "Cmcm", "spin": "none, so any magnetic order is left out", "terminating_element": null, "segregated_element": null, "method": "Periodic cells of alternating semiconductor and contact, each with two interfaces and its own orientation of the contact, which takes the strain. The learned potential PET-MAD chose each cell's endings and arrangement. Our DFT code then relaxed all but the semiconductor's middle in r²SCAN (PAW, 480 eV). A barrier joins r²SCAN's Fermi level to the bulk's HSE06 band edges through the electrostatic potential in that middle, with spin–orbit coupling in the valence edge. It and the interface energy are means of the cell's two interfaces. The interface energy is against the bulk semiconductor and the strained contact, whose strain energy is the learned potential's, at the chemical potentials given, which are in the middle of any range that is left free, and against the pure element for any added atoms. That with no reservoir has each cell at the potentials that favour it least, of those that the two crystals allow. A relaxation has settled once its forces are under 0.12 eV/Å and the next step promises under 0.03 eV, or once they are under 0.35 eV/Å and two steps have gained under 0.03 eV.", "check_against_measurements": {"summary": "This method failed its comparison with measurements on such contacts. Against 47 published barriers of cleanly laid contacts on III–V crystals, nearly all pure metals and two on an antimony-covered face, it was 0.30 eV off (root mean square), and 0.19 eV too low on average. The difference between two contacts on one crystal was 0.22 eV off, which is worse than the 0.17 eV of predicting none, though the difference between two semiconductors under one metal did beat that. These compounds, the ordered alloys and interface energies are unchecked. So these values are this method's, and aren't known to be a real contact's.", "properties": {}}, "notes": ["every interface is clean and at 0 K; the search lets the outer 3 to 4 Å of each crystal mix, which for a reactive metal can take up most or all of the contact, as that may be only 11 Å thick", "the search is short and can miss the lowest arrangement, and the barriers have no image lowering or band bending", "the k-mesh is shifted to leave out the zone's centre, so states at a band's very edge aren't sampled; a negative barrier means that the Fermi level lies in the band, and its size is rough", "VASP supplied the band edges' small steps from the k-mesh to the true extrema, and the spin–orbit shift"], "caution": "Some of these results are doubtful; see the notes after them.", "electron_barrier_eV": 1.01, "hole_barrier_eV": 1.22, "hse06_band_gap_eV": 2.23, "interface_energy_J_per_m2": 1.84, "interface_energy_with_no_reservoir_J_per_m2": 3.08, "values_are": "means over the cells", "cells_without_a_result": 0, "barrier_standard_error_eV": 0.08, "barrier_standard_error_is": "from the 0.14 eV by which such a contact's cells usually scatter", "chemical_potentials_against_the_elements_eV": {"Ga": -0.53, "P": -0.53, "Ta": -0.88, "B": -0.88}, "cells": [{"contact_face": "(110)", "contact_strains_percent": [3.7, -2.2], "area_angstrom2": 89.1, "formula": "B48Ga50P55Ta60", "electron_barrier_eV": 1.0, "hole_barrier_eV": 1.23, "interface_energy_J_per_m2": 2.05, "rough_electron_barriers_at_the_semiconductors_upper_and_lower_faces_from_the_field_in_its_middle_eV": [1.07, 0.93], "depth_of_the_deepest_atom_whose_bonding_differs_from_the_bulks_angstrom": 4.1, "k_mesh": [4, 2, 1], "largest_force_eV_per_angstrom": 0.076, "relaxation_settled": true, "thickest_mixed_layer_angstrom": 0.0, "contact_atoms": 108, "contact_atoms_over_3.6_angstrom_from_the_semiconductors": 73, "structure_from_the_learned_potential": {"lattice_angstrom": [[7.707, 0.0, 0.0], [0.0, 11.561, 0.0], [2.494, -1.247, 38.016]], "species": ["Ta", "Ta", "Ta", "Ta", "Ta", "Ta", "B", "B", "B", "B", "B", "B", "B", "B", "B", "B", "B", "B", "Ta", "Ta", "Ta", "Ta", "Ta", "Ta", "Ta", "Ta", "Ta", "Ta", "Ta", "Ta", "P", "P", "P", "Ga", "P", "P", "P", "Ga", "Ga", "Ga", "Ga", "Ga", "Ga", "Ga", "P", "P", "P", "P", "P", "P", "Ga", "Ga", "Ga", "Ga", "Ga", "Ga", "P", "P", "P", "P", "P", "P", "Ga", "Ga", "Ga", "Ga", "Ga", "Ga", "P", "P", "P", "P", "P", "P", "Ga", "Ga", "Ga", "Ga", "Ga", "Ga", "P", "P", "P", "P", "P", "P", "Ga", "Ga", "Ga", "Ga", "Ga", "Ga", "P", "P", "P", "P", "P", "P", "Ga", "Ga", "Ga", "Ga", "Ga", "Ga", "P", "P", "P", "P", "P", "P", "Ga", "Ga", "Ga", "Ga", "Ga", "Ga", "P", "P", "P", "P", "P", "P", "Ga", "Ga", "Ga", "Ga", "Ga", "Ga", "P", "P", "P", "P", "P", "P", "P", "Ta", "Ta", "Ta", "Ta", "Ta", "Ta", "Ta", "Ta", "Ta", "Ta", "Ta", "Ta", "B", "B", "B", "B", "B", "B", "B", "B", "B", "B", "B", "B", "Ta", "Ta", "Ta", "Ta", "Ta", "Ta", "Ta", "Ta", "Ta", "Ta", "Ta", "Ta", "B", "B", "B", "B", "B", "B", "B", "B", "B", "B", "B", "B", "Ta", "Ta", "Ta", "Ta", "Ta", "Ta", "Ta", "Ta", "Ta", "Ta", "Ta", "Ta", "B", "B", "B", "B", "B", "B", "B", "B", "B", "B", "B", "B", "Ta", "Ta", "Ta", "Ta", "Ta", "Ta"], "cartesian_positions_angstrom": [[3.125, 4.787, -14.794], [0.556, 0.916, -14.792], [5.709, 2.852, -14.791], [3.121, 10.553, -14.78], [0.55, 6.715, -14.772], [5.684, 8.636, -14.77], [4.406, 0.876, -13.941], [1.799, 2.803, -13.942], [6.919, 4.736, -13.89], [6.952, 10.506, -13.873], [4.356, 6.643, -13.855], [1.79, 8.589, -13.853], [2.561, 0.993, -13.558], [5.13, 10.627, -13.536], [7.687, 2.908, -13.504], [7.673, 8.694, -13.48], [2.549, 6.742, -13.474], [5.109, 4.859, -13.482], [3.819, 2.868, -12.752], [1.202, 4.774, -12.686], [6.369, 6.744, -12.664], [6.388, 0.91, -12.595], [1.21, 10.553, -12.605], [3.765, 8.628, -12.62], [3.798, -0.038, -11.881], [1.266, 1.909, -11.813], [6.294, 9.611, -11.765], [1.193, 7.614, -11.768], [6.348, 3.815, -11.758], [3.752, 5.699, -11.671], [2.563, 3.768, -10.825], [4.849, 1.874, -10.732], [7.613, 5.72, -10.626], [5.1, 7.56, -10.427], [0.543, 9.472, -10.169], [7.196, 1.996, -10.177], [4.008, 9.77, -10.159], [1.852, -0.037, -10.088], [5.424, 5.235, -9.404], [2.19, 6.04, -9.345], [1.704, 2.317, -8.981], [6.074, 9.576, -8.836], [5.644, 1.869, -8.481], [2.225, 9.484, -8.452], [5.866, 7.527, -7.676], [1.955, 0.134, -7.541], [1.815, 4.119, -7.571], [5.65, 3.906, -7.438], [2.038, 7.505, -7.392], [5.804, 11.429, -7.409], [3.867, -0.004, -6.083], [3.715, 3.879, -6.123], [4.015, 7.682, -6.148], [0.032, 0.003, -6.094], [-0.049, 3.889, -6.134], [0.009, 7.676, -6.165], [3.854, 1.927, -4.769], [3.854, 5.781, -4.769], [3.854, 9.634, -4.769], [0.0, 1.927, -4.769], [0.0, 5.781, -4.769], [0.0, 9.634, -4.769], [5.781, 9.634, -3.406], [5.781, 1.927, -3.406], [5.781, 5.781, -3.406], [1.927, 9.634, -3.406], [1.927, 1.927, -3.406], [1.927, 5.781, -3.406], [5.781, 0.0, -2.044], [5.781, 3.854, -2.044], [5.781, 7.708, -2.044], [1.927, 0.0, -2.044], [1.927, 3.854, -2.044], [1.927, 7.708, -2.044], [0.0, 7.708, -0.681], [0.0, 0.0, -0.681], [0.0, 3.854, -0.681], [3.854, 7.708, -0.681], [3.854, 0.0, -0.681], [3.854, 3.854, -0.681], [0.0, 9.634, 0.681], [0.0, 1.927, 0.681], [0.0, 5.781, 0.681], [3.854, 9.634, 0.681], [3.854, 1.927, 0.681], [3.854, 5.781, 0.681], [1.927, 5.781, 2.044], [1.927, 9.634, 2.044], [1.927, 1.927, 2.044], [5.781, 5.781, 2.044], [5.781, 9.634, 2.044], [5.781, 1.927, 2.044], [1.927, 7.708, 3.406], [1.927, 0.0, 3.406], [1.927, 3.854, 3.406], [5.781, 7.708, 3.406], [5.781, 0.0, 3.406], [5.781, 3.854, 3.406], [3.854, 3.854, 4.769], [3.854, 7.708, 4.769], [3.854, 0.0, 4.769], [7.708, 3.854, 4.769], [7.708, 7.708, 4.769], [7.708, 0.0, 4.769], [3.839, 5.786, 6.158], [3.861, 9.628, 6.142], [3.858, 1.919, 6.136], [7.724, 5.785, 6.182], [7.728, 9.619, 6.12], [7.671, 1.941, 6.087], [1.879, 2.005, 7.402], [5.81, 9.595, 7.471], [5.799, 1.87, 7.491], [5.767, 5.761, 7.512], [1.93, 9.574, 7.505], [1.946, 5.879, 7.588], [1.887, 0.058, 8.682], [5.744, 3.775, 8.862], [5.72, 7.706, 8.857], [1.913, 3.873, 8.868], [5.957, 11.491, 8.894], [1.993, 7.77, 9.06], [3.883, 0.226, 9.832], [7.675, 3.78, 10.196], [3.83, 3.685, 10.246], [7.596, 7.659, 10.243], [0.212, 11.524, 10.368], [4.076, 7.902, 10.634], [7.056, 5.596, 11.604], [4.39, 1.76, 11.668], [3.455, 5.564, 11.694], [0.394, 1.975, 11.7], [3.057, 11.012, 11.796], [7.487, 9.357, 12.09], [2.27, 7.488, 12.297], [1.047, 11.291, 13.132], [6.217, 7.427, 13.207], [3.688, 3.593, 13.211], [1.202, 5.489, 13.223], [3.697, 9.237, 13.227], [6.249, 1.679, 13.252], [3.666, 0.664, 14.007], [6.249, 4.518, 14.072], [1.136, 2.613, 14.092], [6.201, 10.313, 14.103], [1.045, 8.381, 14.165], [3.711, 6.437, 14.17], [2.32, 10.244, 14.925], [7.5, 6.396, 14.933], [7.467, 0.607, 14.946], [4.923, 8.312, 14.977], [4.906, 2.541, 14.967], [2.364, 4.451, 14.982], [0.524, 4.575, 15.32], [0.493, 10.392, 15.318], [5.694, 6.487, 15.333], [3.096, 2.644, 15.325], [5.638, 0.72, 15.33], [3.085, 8.422, 15.373], [1.767, 0.676, 16.198], [6.91, 2.599, 16.211], [4.322, 10.309, 16.221], [6.896, 8.384, 16.238], [1.772, 6.444, 16.239], [4.356, 4.52, 16.237], [6.891, 5.466, 17.111], [6.874, 11.254, 17.115], [4.319, 7.393, 17.134], [1.748, 3.539, 17.119], [4.308, 1.61, 17.11], [1.734, 9.33, 17.11], [5.566, 3.482, 18.02], [5.555, 9.274, 18.022], [2.996, 5.41, 18.029], [0.424, 1.559, 18.008], [2.985, 11.199, 18.008], [0.423, 7.339, 18.023], [6.309, 1.689, 18.387], [6.313, 7.461, 18.402], [3.743, 3.611, 18.396], [1.17, 11.326, 18.382], [3.737, 9.392, 18.394], [1.174, 5.535, 18.401], [4.986, 11.267, 19.282], [4.992, 5.486, 19.292], [2.421, 1.633, 19.282], [7.557, 9.339, 19.287], [2.419, 7.412, 19.292], [7.56, 3.56, 19.285], [7.531, 6.423, 20.18], [7.535, 0.645, 20.165], [4.961, 8.349, 20.178], [2.394, 4.499, 20.179], [4.964, 2.574, 20.172], [2.393, 10.277, 20.168], [6.213, 4.45, 21.066], [6.214, 10.219, 21.063], [3.644, 6.373, 21.075], [1.074, 2.522, 21.061], [3.641, 0.589, 21.061], [1.074, 8.294, 21.073], [6.965, 2.644, 21.439], [6.962, 8.421, 21.443], [4.39, 4.573, 21.445], [1.826, 0.712, 21.437], [4.392, 10.345, 21.438], [1.821, 6.499, 21.451], [5.646, 0.659, 22.316], [5.634, 6.441, 22.363], [3.065, 2.592, 22.338], [0.512, 10.295, 22.332], [3.068, 8.366, 22.36], [0.492, 4.518, 22.351]]}, "structure_relaxed_in_r2scan": {"lattice_angstrom": [[7.707, 0.0, 0.0], [0.0, 11.561, 0.0], [2.532, -1.232, 38.058]], "species": ["Ta", "Ta", "Ta", "Ta", "Ta", "Ta", "B", "B", "B", "B", "B", "B", "B", "B", "B", "B", "B", "B", "Ta", "Ta", "Ta", "Ta", "Ta", "Ta", "Ta", "Ta", "Ta", "Ta", "Ta", "Ta", "P", "P", "P", "Ga", "P", "P", "P", "Ga", "Ga", "Ga", "Ga", "Ga", "Ga", "Ga", "P", "P", "P", "P", "P", "P", "Ga", "Ga", "Ga", "Ga", "Ga", "Ga", "P", "P", "P", "P", "P", "P", "Ga", "Ga", "Ga", "Ga", "Ga", "Ga", "P", "P", "P", "P", "P", "P", "Ga", "Ga", "Ga", "Ga", "Ga", "Ga", "P", "P", "P", "P", "P", "P", "Ga", "Ga", "Ga", "Ga", "Ga", "Ga", "P", "P", "P", "P", "P", "P", "Ga", "Ga", "Ga", "Ga", "Ga", "Ga", "P", "P", "P", "P", "P", "P", "Ga", "Ga", "Ga", "Ga", "Ga", "Ga", "P", "P", "P", "P", "P", "P", "Ga", "Ga", "Ga", "Ga", "Ga", "Ga", "P", "P", "P", "P", "P", "P", "P", "Ta", "Ta", "Ta", "Ta", "Ta", "Ta", "Ta", "Ta", "Ta", "Ta", "Ta", "Ta", "B", "B", "B", "B", "B", "B", "B", "B", "B", "B", "B", "B", "Ta", "Ta", "Ta", "Ta", "Ta", "Ta", "Ta", "Ta", "Ta", "Ta", "Ta", "Ta", "B", "B", "B", "B", "B", "B", "B", "B", "B", "B", "B", "B", "Ta", "Ta", "Ta", "Ta", "Ta", "Ta", "Ta", "Ta", "Ta", "Ta", "Ta", "Ta", "B", "B", "B", "B", "B", "B", "B", "B", "B", "B", "B", "B", "Ta", "Ta", "Ta", "Ta", "Ta", "Ta"], "cartesian_positions_angstrom": [[3.091, 4.756, -14.833], [0.512, 0.889, -14.822], [5.665, 2.824, -14.837], [3.08, 10.518, -14.82], [0.514, 6.685, -14.811], [5.647, 8.61, -14.809], [4.333, 0.852, -14.004], [1.747, 2.773, -13.993], [6.873, 4.712, -13.949], [6.893, 10.488, -13.922], [4.309, 6.628, -13.9], [1.748, 8.565, -13.9], [2.522, 0.96, -13.59], [5.104, 10.601, -13.583], [7.653, 2.898, -13.558], [7.646, 8.65, -13.51], [2.525, 6.718, -13.518], [5.077, 4.831, -13.534], [3.777, 2.84, -12.783], [1.178, 4.757, -12.73], [6.331, 6.728, -12.699], [6.332, 0.911, -12.684], [1.157, 10.521, -12.68], [3.734, 8.628, -12.669], [3.782, -0.066, -11.92], [1.198, 1.896, -11.834], [6.244, 9.587, -11.804], [1.194, 7.571, -11.773], [6.298, 3.805, -11.805], [3.724, 5.668, -11.695], [2.524, 3.729, -10.862], [4.794, 1.853, -10.739], [7.584, 5.696, -10.746], [5.064, 7.507, -10.421], [0.546, 9.494, -10.234], [7.092, 1.942, -10.263], [4.039, 9.737, -10.2], [1.881, -0.043, -10.169], [5.354, 5.057, -9.554], [2.159, 6.122, -9.374], [1.692, 2.251, -9.023], [6.106, 9.602, -8.83], [5.614, 1.896, -8.482], [2.285, 9.5, -8.496], [5.902, 7.575, -7.649], [1.989, 0.108, -7.506], [1.804, 4.094, -7.619], [5.647, 3.947, -7.459], [2.049, 7.548, -7.39], [5.818, 11.458, -7.405], [3.882, -0.01, -6.08], [3.706, 3.876, -6.152], [4.037, 7.692, -6.153], [0.052, 0.001, -6.099], [-0.044, 3.891, -6.161], [0.02, 7.689, -6.157], [3.854, 1.927, -4.769], [3.854, 5.781, -4.769], [3.854, 9.634, -4.769], [0.0, 1.927, -4.769], [0.0, 5.781, -4.769], [0.0, 9.634, -4.769], [5.781, 9.634, -3.406], [5.781, 1.927, -3.406], [5.781, 5.781, -3.406], [1.927, 9.634, -3.406], [1.927, 1.927, -3.406], [1.927, 5.781, -3.406], [5.781, 0.0, -2.044], [5.781, 3.854, -2.044], [5.781, 7.708, -2.044], [1.927, 0.0, -2.044], [1.927, 3.854, -2.044], [1.927, 7.708, -2.044], [0.0, 7.708, -0.681], [0.0, 0.0, -0.681], [0.0, 3.854, -0.681], [3.854, 7.708, -0.681], [3.854, 0.0, -0.681], [3.854, 3.854, -0.681], [0.0, 9.634, 0.681], [0.0, 1.927, 0.681], [0.0, 5.781, 0.681], [3.854, 9.634, 0.681], [3.854, 1.927, 0.681], [3.854, 5.781, 0.681], [1.927, 5.781, 2.044], [1.927, 9.634, 2.044], [1.927, 1.927, 2.044], [5.781, 5.781, 2.044], [5.781, 9.634, 2.044], [5.781, 1.927, 2.044], [1.927, 7.708, 3.406], [1.927, 0.0, 3.406], [1.927, 3.854, 3.406], [5.781, 7.708, 3.406], [5.781, 0.0, 3.406], [5.781, 3.854, 3.406], [3.854, 3.854, 4.769], [3.854, 7.708, 4.769], [3.854, 0.0, 4.769], [7.708, 3.854, 4.769], [7.708, 7.708, 4.769], [7.708, 0.0, 4.769], [3.845, 5.784, 6.152], [3.868, 9.63, 6.145], [3.87, 1.92, 6.13], [7.73, 5.782, 6.17], [7.732, 9.619, 6.126], [7.685, 1.94, 6.087], [1.894, 2.016, 7.408], [5.817, 9.591, 7.489], [5.81, 1.869, 7.494], [5.776, 5.765, 7.511], [1.937, 9.55, 7.517], [1.951, 5.881, 7.587], [1.927, 0.059, 8.665], [5.756, 3.778, 8.857], [5.741, 7.698, 8.868], [1.94, 3.875, 8.871], [6.007, 11.495, 8.902], [2.03, 7.75, 9.075], [3.924, 0.212, 9.827], [7.692, 3.776, 10.187], [3.86, 3.698, 10.272], [7.626, 7.629, 10.277], [0.287, 11.563, 10.378], [4.162, 7.819, 10.719], [6.954, 5.594, 11.602], [4.366, 1.746, 11.681], [3.33, 5.55, 11.696], [0.43, 2.008, 11.713], [3.046, 11.054, 11.801], [7.441, 9.385, 12.138], [2.233, 7.521, 12.32], [0.997, 11.287, 13.122], [6.208, 7.436, 13.188], [3.665, 3.602, 13.201], [1.165, 5.482, 13.179], [3.671, 9.246, 13.217], [6.242, 1.689, 13.255], [3.656, 0.659, 13.992], [6.222, 4.515, 14.112], [1.12, 2.591, 14.115], [6.17, 10.31, 14.138], [1.03, 8.384, 14.182], [3.677, 6.44, 14.149], [2.298, 10.262, 14.924], [7.475, 6.406, 14.931], [7.441, 0.608, 14.956], [4.894, 8.316, 14.962], [4.882, 2.549, 14.961], [2.325, 4.464, 14.974], [0.512, 4.57, 15.323], [0.488, 10.412, 15.329], [5.675, 6.49, 15.331], [3.089, 2.642, 15.33], [5.63, 0.742, 15.333], [3.078, 8.437, 15.381], [1.757, 0.695, 16.193], [6.894, 2.614, 16.213], [4.31, 10.324, 16.225], [6.875, 8.394, 16.227], [1.753, 6.458, 16.233], [4.332, 4.53, 16.219], [6.88, 5.471, 17.121], [6.863, 11.26, 17.127], [4.305, 7.396, 17.14], [1.743, 3.544, 17.126], [4.298, 1.616, 17.124], [1.722, 9.332, 17.12], [5.549, 3.496, 18.011], [5.531, 9.279, 18.019], [2.976, 5.421, 18.017], [0.41, 1.564, 18.006], [2.967, 11.212, 18.002], [0.403, 7.352, 18.017], [6.306, 1.681, 18.392], [6.306, 7.452, 18.405], [3.742, 3.602, 18.397], [1.165, 11.326, 18.382], [3.732, 9.381, 18.398], [1.17, 5.526, 18.403], [4.972, 11.268, 19.28], [4.979, 5.489, 19.28], [2.412, 1.641, 19.277], [7.54, 9.344, 19.282], [2.406, 7.416, 19.285], [7.547, 3.565, 19.275], [7.527, 6.42, 20.184], [7.534, 0.638, 20.172], [4.955, 8.346, 20.184], [2.393, 4.497, 20.181], [4.966, 2.571, 20.177], [2.389, 10.272, 20.176], [6.203, 4.462, 21.06], [6.194, 10.223, 21.06], [3.631, 6.381, 21.068], [1.061, 2.529, 21.056], [3.626, 0.593, 21.057], [1.058, 8.303, 21.064], [6.966, 2.634, 21.438], [6.959, 8.413, 21.446], [4.392, 4.565, 21.447], [1.83, 0.704, 21.439], [4.389, 10.335, 21.444], [1.822, 6.486, 21.453], [5.633, 0.656, 22.306], [5.628, 6.436, 22.349], [3.062, 2.591, 22.324], [0.498, 10.285, 22.32], [3.059, 8.359, 22.355], [0.49, 4.515, 22.333]]}}, {"contact_face": "(110)", "contact_strains_percent": [4.8, -3.2], "area_angstrom2": 74.3, "formula": "B40Ga40P46Ta50", "electron_barrier_eV": 0.99, "hole_barrier_eV": 1.24, "interface_energy_J_per_m2": 1.73, "k_mesh": [6, 2, 1], "largest_force_eV_per_angstrom": 0.11, "relaxation_settled": true, "thickest_mixed_layer_angstrom": 0.0, "contact_atoms": 90, "contact_atoms_over_3.6_angstrom_from_the_semiconductors": 61, "structure_from_the_learned_potential": {"lattice_angstrom": [[3.854, 3.854, 0.0], [-11.561, 7.707, 0.0], [1.38, -2.261, 37.908]], "species": ["Ta", "Ta", "Ta", "Ta", "Ta", "B", "B", "B", "B", "B", "B", "B", "B", "B", "B", "Ta", "Ta", "Ta", "Ta", "Ta", "Ta", "Ta", "Ta", "Ta", "Ta", "P", "P", "P", "P", "P", "Ga", "Ga", "Ga", "Ga", "Ga", "P", "P", "P", "P", "P", "Ga", "Ga", "Ga", "Ga", "Ga", "P", "P", "P", "P", "P", "Ga", "Ga", "Ga", "Ga", "Ga", "P", "P", "P", "P", "P", "Ga", "Ga", "Ga", "Ga", "Ga", "P", "P", "P", "P", "P", "Ga", "Ga", "Ga", "Ga", "Ga", "P", "P", "P", "P", "P", "Ga", "Ga", "Ga", "Ga", "Ga", "P", "P", "P", "P", "P", "Ga", "Ga", "Ga", "Ga", "Ga", "P", "P", "P", "P", "P", "Ga", "Ga", "Ga", "Ga", "Ga", "P", "P", "P", "P", "P", "P", "Ta", "Ta", "Ta", "Ta", "Ta", "Ta", "Ta", "Ta", "Ta", "Ta", "B", "B", "B", "B", "B", "B", "B", "B", "B", "B", "Ta", "Ta", "Ta", "Ta", "Ta", "Ta", "Ta", "Ta", "Ta", "Ta", "B", "B", "B", "B", "B", "B", "B", "B", "B", "B", "Ta", "Ta", "Ta", "Ta", "Ta", "Ta", "Ta", "Ta", "Ta", "Ta", "B", "B", "B", "B", "B", "B", "B", "B", "B", "B", "Ta", "Ta", "Ta", "Ta", "Ta"], "cartesian_positions_angstrom": [[-10.339, 7.505, -14.65], [1.991, 4.422, -14.643], [-1.085, 5.197, -14.637], [-7.263, 6.731, -14.644], [-4.174, 5.958, -14.627], [-1.472, 2.811, -13.748], [-4.556, 3.6, -13.753], [-6.893, 8.96, -13.738], [1.606, 2.037, -13.73], [-3.812, 8.183, -13.722], [-3.165, 2.218, -13.388], [-0.071, 1.409, -13.37], [-8.56, 8.356, -13.368], [-2.405, 6.815, -13.359], [-5.47, 7.565, -13.35], [-8.173, 10.61, -12.533], [-8.984, 5.962, -12.536], [-2.749, 4.424, -12.526], [-5.89, 5.19, -12.517], [0.296, 3.646, -12.444], [-1.669, 1.696, -11.668], [-7.064, 7.802, -11.681], [-0.867, 6.386, -11.647], [-10.126, 8.658, -11.636], [-3.94, 7.079, -11.6], [-4.312, 4.773, -10.55], [-7.682, 5.508, -10.359], [-7.781, 9.688, -10.22], [0.32, 4.911, -10.097], [0.102, 2.405, -10.069], [-2.053, 5.896, -9.23], [-5.766, 9.602, -8.91], [-5.813, 5.717, -8.851], [-1.845, 1.934, -8.71], [-9.544, 9.667, -8.678], [-2.014, 3.986, -7.61], [-5.766, 7.676, -7.534], [-9.62, 7.66, -7.489], [-1.96, 7.644, -7.512], [2.0, 3.877, -7.359], [-7.643, 11.553, -6.061], [-3.845, 7.703, -6.125], [-7.684, 7.697, -6.127], [-0.067, 3.879, -6.161], [-3.881, 3.861, -6.152], [0.0, 1.927, -4.769], [-7.708, 5.781, -4.769], [-7.708, 9.634, -4.769], [0.0, 5.781, -4.769], [-3.854, 5.781, -4.769], [-5.781, 9.634, -3.406], [-1.927, 5.781, -3.406], [-5.781, 5.781, -3.406], [1.927, 1.927, -3.406], [-1.927, 1.927, -3.406], [-9.634, 7.708, -2.044], [-1.927, 7.708, -2.044], [-5.781, 7.708, -2.044], [1.927, 3.854, -2.044], [-1.927, 3.854, -2.044], [-3.854, 7.708, -0.681], [0.0, 3.854, -0.681], [-3.854, 3.854, -0.681], [-7.708, 7.708, -0.681], [3.854, 3.854, -0.681], [-7.708, 5.781, 0.681], [0.0, 5.781, 0.681], [-3.854, 5.781, 0.681], [-7.708, 9.634, 0.681], [0.0, 1.927, 0.681], [-1.927, 5.781, 2.044], [-9.634, 9.634, 2.044], [-1.927, 1.927, 2.044], [-5.781, 5.781, 2.044], [-5.781, 9.634, 2.044], [-1.927, 7.708, 3.406], [1.927, 3.854, 3.406], [-1.927, 3.854, 3.406], [-5.781, 7.708, 3.406], [-9.634, 7.708, 3.406], [0.0, 3.854, 4.769], [-7.708, 7.708, 4.769], [3.854, 3.854, 4.769], [-3.854, 3.854, 4.769], [-3.854, 7.708, 4.769], [-0.059, 5.802, 6.132], [-7.658, 9.616, 6.13], [-0.009, 1.925, 6.113], [-3.878, 5.785, 6.157], [-7.669, 5.772, 6.16], [-9.61, 9.56, 7.417], [-1.966, 2.011, 7.428], [-5.729, 9.589, 7.51], [-1.978, 5.827, 7.534], [-5.766, 5.773, 7.582], [1.876, 3.856, 8.606], [-9.581, 7.657, 8.871], [-1.977, 3.902, 8.9], [-5.709, 7.714, 8.972], [-1.967, 7.7, 8.99], [-0.115, 0.094, 9.944], [0.064, 3.838, 10.058], [-7.648, 7.686, 10.31], [-3.871, 3.749, 10.329], [-3.842, 7.692, 10.513], [0.02, 1.934, 11.322], [-8.283, 9.832, 11.557], [0.486, 5.513, 11.628], [-3.976, 5.314, 12.147], [-7.296, 6.075, 12.153], [-10.194, 6.833, 12.222], [-3.758, 7.605, 13.203], [-6.88, 8.352, 13.24], [-9.996, 9.124, 13.248], [-1.465, 2.184, 13.261], [-0.693, 6.874, 13.275], [-5.695, 5.669, 14.067], [0.417, 4.14, 14.109], [-8.074, 11.028, 14.138], [-2.603, 4.879, 14.185], [-8.8, 6.384, 14.181], [-5.336, 7.894, 14.952], [-8.432, 8.633, 14.978], [-2.269, 7.134, 14.979], [0.032, 1.703, 14.993], [-3.043, 2.51, 14.992], [-3.931, 6.521, 15.35], [-1.653, 1.102, 15.366], [-0.846, 5.755, 15.368], [-7.014, 7.282, 15.365], [-10.135, 8.031, 15.374], [1.816, 2.571, 16.256], [-3.563, 8.747, 16.256], [-4.333, 4.128, 16.261], [-6.666, 9.505, 16.265], [-1.25, 3.346, 16.266], [0.648, 5.253, 17.153], [-0.131, 0.622, 17.157], [-2.43, 6.03, 17.153], [-5.51, 6.794, 17.136], [-8.604, 7.561, 17.149], [0.256, 2.858, 18.058], [-8.226, 9.796, 18.055], [-2.825, 3.632, 18.059], [-5.907, 4.408, 18.054], [-5.138, 9.024, 18.05], [-9.913, 9.198, 18.427], [-6.827, 8.426, 18.426], [-1.432, 2.264, 18.431], [-4.511, 3.039, 18.429], [-3.742, 7.663, 18.422], [-6.448, 10.667, 19.317], [-7.215, 6.045, 19.313], [2.031, 3.732, 19.32], [-1.05, 4.504, 19.32], [-4.132, 5.276, 19.319], [-3.0, 2.547, 20.213], [0.084, 1.776, 20.211], [-2.228, 7.17, 20.209], [-5.311, 7.941, 20.206], [-8.396, 8.711, 20.208], [0.464, 4.016, 21.105], [-8.012, 10.949, 21.103], [-2.619, 4.782, 21.106], [-5.703, 5.554, 21.099], [-8.786, 6.327, 21.097], [1.86, 2.645, 21.473], [-6.621, 9.586, 21.47], [-1.224, 3.419, 21.477], [-4.306, 4.184, 21.475], [-7.389, 4.957, 21.468], [-10.091, 7.967, 22.385], [-7.011, 7.192, 22.375], [2.242, 4.886, 22.372], [-0.848, 5.652, 22.384], [-3.93, 6.415, 22.381]]}, "structure_relaxed_in_r2scan": {"lattice_angstrom": [[3.854, 3.854, 0.0], [-11.561, 7.707, 0.0], [1.379, -2.282, 37.92]], "species": ["Ta", "Ta", "Ta", "Ta", "Ta", "B", "B", "B", "B", "B", "B", "B", "B", "B", "B", "Ta", "Ta", "Ta", "Ta", "Ta", "Ta", "Ta", "Ta", "Ta", "Ta", "P", "P", "P", "P", "P", "Ga", "Ga", "Ga", "Ga", "Ga", "P", "P", "P", "P", "P", "Ga", "Ga", "Ga", "Ga", "Ga", "P", "P", "P", "P", "P", "Ga", "Ga", "Ga", "Ga", "Ga", "P", "P", "P", "P", "P", "Ga", "Ga", "Ga", "Ga", "Ga", "P", "P", "P", "P", "P", "Ga", "Ga", "Ga", "Ga", "Ga", "P", "P", "P", "P", "P", "Ga", "Ga", "Ga", "Ga", "Ga", "P", "P", "P", "P", "P", "Ga", "Ga", "Ga", "Ga", "Ga", "P", "P", "P", "P", "P", "Ga", "Ga", "Ga", "Ga", "Ga", "P", "P", "P", "P", "P", "P", "Ta", "Ta", "Ta", "Ta", "Ta", "Ta", "Ta", "Ta", "Ta", "Ta", "B", "B", "B", "B", "B", "B", "B", "B", "B", "B", "Ta", "Ta", "Ta", "Ta", "Ta", "Ta", "Ta", "Ta", "Ta", "Ta", "B", "B", "B", "B", "B", "B", "B", "B", "B", "B", "Ta", "Ta", "Ta", "Ta", "Ta", "Ta", "Ta", "Ta", "Ta", "Ta", "B", "B", "B", "B", "B", "B", "B", "B", "B", "B", "Ta", "Ta", "Ta", "Ta", "Ta"], "cartesian_positions_angstrom": [[-10.327, 7.509, -14.66], [2.0, 4.425, -14.65], [-1.074, 5.198, -14.636], [-7.245, 6.733, -14.65], [-4.158, 5.958, -14.622], [-1.459, 2.795, -13.751], [-4.554, 3.595, -13.753], [-6.892, 8.972, -13.734], [1.618, 2.035, -13.727], [-3.817, 8.193, -13.729], [-3.144, 2.216, -13.39], [-0.047, 1.417, -13.382], [-8.547, 8.372, -13.39], [-2.381, 6.823, -13.339], [-5.453, 7.578, -13.356], [-8.161, 10.635, -12.538], [-8.98, 5.992, -12.543], [-2.729, 4.428, -12.552], [-5.888, 5.199, -12.526], [0.304, 3.655, -12.444], [-1.649, 1.685, -11.681], [-7.066, 7.785, -11.694], [-0.846, 6.411, -11.624], [-10.089, 8.648, -11.638], [-3.931, 7.097, -11.577], [-4.31, 4.794, -10.575], [-7.737, 5.485, -10.34], [-7.816, 9.681, -10.238], [0.366, 4.868, -10.119], [0.099, 2.436, -10.097], [-1.988, 5.913, -9.204], [-5.814, 9.584, -8.906], [-5.824, 5.734, -8.871], [-1.825, 1.915, -8.73], [-9.572, 9.657, -8.697], [-2.001, 3.973, -7.617], [-5.779, 7.673, -7.52], [-9.638, 7.659, -7.489], [-1.962, 7.665, -7.502], [1.994, 3.868, -7.364], [-7.654, 11.55, -6.067], [-3.855, 7.702, -6.13], [-7.698, 7.693, -6.137], [-0.062, 3.878, -6.168], [-3.869, 3.862, -6.16], [0.0, 1.927, -4.769], [-7.708, 5.781, -4.769], [-7.708, 9.634, -4.769], [0.0, 5.781, -4.769], [-3.854, 5.781, -4.769], [-5.781, 9.634, -3.406], [-1.927, 5.781, -3.406], [-5.781, 5.781, -3.406], [1.927, 1.927, -3.406], [-1.927, 1.927, -3.406], [-9.634, 7.708, -2.044], [-1.927, 7.708, -2.044], [-5.781, 7.708, -2.044], [1.927, 3.854, -2.044], [-1.927, 3.854, -2.044], [-3.854, 7.708, -0.681], [0.0, 3.854, -0.681], [-3.854, 3.854, -0.681], [-7.708, 7.708, -0.681], [3.854, 3.854, -0.681], [-7.708, 5.781, 0.681], [0.0, 5.781, 0.681], [-3.854, 5.781, 0.681], [-7.708, 9.634, 0.681], [0.0, 1.927, 0.681], [-1.927, 5.781, 2.044], [-9.634, 9.634, 2.044], [-1.927, 1.927, 2.044], [-5.781, 5.781, 2.044], [-5.781, 9.634, 2.044], [-1.927, 7.708, 3.406], [1.927, 3.854, 3.406], [-1.927, 3.854, 3.406], [-5.781, 7.708, 3.406], [-9.634, 7.708, 3.406], [0.0, 3.854, 4.769], [-7.708, 7.708, 4.769], [3.854, 3.854, 4.769], [-3.854, 3.854, 4.769], [-3.854, 7.708, 4.769], [-0.054, 5.799, 6.126], [-7.667, 9.62, 6.122], [-0.012, 1.924, 6.109], [-3.876, 5.785, 6.146], [-7.671, 5.772, 6.15], [-9.618, 9.554, 7.422], [-1.965, 2.003, 7.432], [-5.736, 9.588, 7.502], [-1.977, 5.824, 7.529], [-5.766, 5.77, 7.575], [1.862, 3.849, 8.612], [-9.588, 7.65, 8.86], [-1.988, 3.898, 8.89], [-5.711, 7.712, 8.956], [-1.971, 7.701, 8.982], [-0.12, 0.062, 9.947], [0.04, 3.835, 10.067], [-7.644, 7.703, 10.303], [-3.884, 3.736, 10.333], [-3.849, 7.705, 10.488], [0.03, 1.915, 11.311], [-8.289, 9.807, 11.545], [0.482, 5.536, 11.618], [-3.994, 5.298, 12.172], [-7.287, 6.084, 12.135], [-10.216, 6.876, 12.234], [-3.765, 7.595, 13.178], [-6.893, 8.371, 13.242], [-9.988, 9.173, 13.254], [-1.474, 2.192, 13.248], [-0.679, 6.874, 13.284], [-5.71, 5.683, 14.08], [0.432, 4.13, 14.158], [-8.076, 11.044, 14.162], [-2.586, 4.87, 14.185], [-8.806, 6.396, 14.178], [-5.343, 7.9, 14.954], [-8.433, 8.639, 14.986], [-2.277, 7.139, 14.977], [0.037, 1.714, 15.001], [-3.038, 2.516, 15.008], [-3.922, 6.514, 15.353], [-1.64, 1.122, 15.38], [-0.835, 5.76, 15.377], [-7.013, 7.298, 15.368], [-10.127, 8.06, 15.388], [1.822, 2.586, 16.273], [-3.566, 8.752, 16.251], [-4.338, 4.135, 16.262], [-6.661, 9.521, 16.263], [-1.242, 3.356, 16.276], [0.656, 5.259, 17.168], [-0.122, 0.626, 17.172], [-2.426, 6.031, 17.162], [-5.508, 6.794, 17.14], [-8.598, 7.563, 17.158], [0.256, 2.859, 18.069], [-8.228, 9.797, 18.062], [-2.828, 3.639, 18.062], [-5.914, 4.411, 18.055], [-5.143, 9.028, 18.05], [-9.899, 9.192, 18.434], [-6.815, 8.421, 18.428], [-1.417, 2.258, 18.439], [-4.496, 3.032, 18.436], [-3.73, 7.651, 18.423], [-6.445, 10.67, 19.325], [-7.214, 6.043, 19.317], [2.034, 3.732, 19.331], [-1.048, 4.502, 19.335], [-4.127, 5.276, 19.33], [-2.988, 2.538, 20.217], [0.095, 1.768, 20.218], [-2.221, 7.164, 20.215], [-5.303, 7.934, 20.211], [-8.388, 8.703, 20.212], [0.463, 4.016, 21.12], [-8.012, 10.947, 21.112], [-2.623, 4.782, 21.118], [-5.707, 5.555, 21.107], [-8.789, 6.327, 21.107], [1.876, 2.636, 21.48], [-6.607, 9.578, 21.476], [-1.208, 3.408, 21.49], [-4.29, 4.172, 21.486], [-7.376, 4.946, 21.473], [-10.083, 7.959, 22.392], [-7.003, 7.182, 22.38], [2.249, 4.872, 22.386], [-0.845, 5.64, 22.399], [-3.926, 6.402, 22.394]]}}, {"contact_face": "(110)", "contact_strains_percent": [4.9, -3.3], "area_angstrom2": 89.1, "formula": "B48Ga48P54Ta60", "electron_barrier_eV": 1.04, "hole_barrier_eV": 1.19, "interface_energy_J_per_m2": 1.76, "k_mesh": [6, 2, 1], "largest_force_eV_per_angstrom": 0.097, "relaxation_settled": true, "thickest_mixed_layer_angstrom": 0.0, "contact_atoms": 108, "contact_atoms_over_3.6_angstrom_from_the_semiconductors": 73, "structure_from_the_learned_potential": {"lattice_angstrom": [[3.854, 3.854, 0.0], [-11.561, 11.561, 0.0], [7.161, -4.222, 37.753]], "species": ["Ta", "Ta", "Ta", "Ta", "Ta", "Ta", "B", "B", "B", "B", "B", "B", "B", "B", "B", "B", "B", "B", "Ta", "Ta", "Ta", "Ta", "Ta", "Ta", "Ta", "Ta", "Ta", "Ta", "Ta", "Ta", "P", "P", "P", "P", "P", "P", "Ga", "Ga", "Ga", "Ga", "Ga", "Ga", "P", "P", "P", "P", "P", "P", "Ga", "Ga", "Ga", "Ga", "Ga", "Ga", "P", "P", "P", "P", "P", "P", "Ga", "Ga", "Ga", "Ga", "Ga", "Ga", "P", "P", "P", "P", "P", "P", "Ga", "Ga", "Ga", "Ga", "Ga", "Ga", "P", "P", "P", "P", "P", "P", "Ga", "Ga", "Ga", "Ga", "Ga", "Ga", "P", "P", "P", "P", "P", "P", "Ga", "Ga", "Ga", "Ga", "Ga", "Ga", "P", "P", "P", "P", "P", "P", "Ga", "Ga", "Ga", "Ga", "Ga", "Ga", "P", "P", "P", "P", "P", "P", "Ga", "Ga", "Ga", "Ga", "Ga", "Ga", "P", "P", "P", "P", "P", "P", "Ta", "Ta", "Ta", "Ta", "Ta", "Ta", "Ta", "Ta", "Ta", "Ta", "Ta", "Ta", "B", "B", "B", "B", "B", "B", "B", "B", "B", "B", "B", "B", "Ta", "Ta", "Ta", "Ta", "Ta", "Ta", "Ta", "Ta", "Ta", "Ta", "Ta", "Ta", "B", "B", "B", "B", "B", "B", "B", "B", "B", "B", "B", "B", "Ta", "Ta", "Ta", "Ta", "Ta", "Ta", "Ta", "Ta", "Ta", "Ta", "Ta", "Ta", "B", "B", "B", "B", "B", "B", "B", "B", "B", "B", "B", "B", "Ta", "Ta", "Ta", "Ta", "Ta", "Ta"], "cartesian_positions_angstrom": [[2.023, 4.651, -14.626], [-10.18, 11.723, -14.615], [-1.174, 5.295, -14.611], [-6.968, 11.077, -14.582], [-3.742, 10.442, -14.562], [-4.379, 5.941, -14.572], [-1.511, 2.995, -13.73], [-0.856, 7.507, -13.716], [-6.701, 13.297, -13.703], [1.684, 2.369, -13.709], [-7.334, 8.798, -13.676], [-4.088, 8.127, -13.658], [0.621, 6.166, -13.358], [-0.026, 1.662, -13.352], [-8.386, 12.585, -13.333], [-2.58, 6.798, -13.304], [-5.156, 11.927, -13.291], [-5.768, 7.416, -13.231], [-8.092, 14.813, -12.5], [-2.876, 4.484, -12.489], [-8.764, 10.292, -12.469], [-2.274, 9.004, -12.453], [0.273, 3.846, -12.452], [-5.502, 9.63, -12.432], [-1.679, 1.882, -11.655], [-6.828, 12.19, -11.623], [-0.986, 6.417, -11.627], [-7.461, 7.713, -11.596], [-10.014, 12.849, -11.618], [-4.131, 7.031, -11.55], [-4.456, 4.762, -10.542], [-7.191, 9.991, -10.472], [-3.908, 9.315, -10.345], [-7.96, 13.87, -10.193], [0.294, 5.007, -10.072], [0.068, 2.649, -10.047], [-2.11, 5.903, -9.197], [-5.696, 13.303, -9.259], [-2.01, 9.567, -8.824], [-5.676, 9.628, -8.705], [-1.854, 1.964, -8.677], [1.938, 1.964, -8.633], [-9.61, 11.42, -7.634], [-2.03, 4.004, -7.577], [-5.725, 11.612, -7.501], [-5.792, 7.652, -7.488], [-1.974, 7.646, -7.489], [1.988, 3.893, -7.333], [-7.711, 7.709, -6.097], [-7.708, 11.557, -6.174], [-0.041, 7.715, -6.135], [-3.852, 7.698, -6.106], [0.109, -0.021, -6.103], [-0.072, 3.886, -6.141], [-7.708, 9.634, -4.769], [-7.708, 13.488, -4.769], [-3.854, 5.781, -4.769], [-3.854, 9.634, -4.769], [0.0, 1.927, -4.769], [0.0, 5.781, -4.769], [-5.781, 5.781, -3.406], [-5.781, 9.634, -3.406], [1.927, 5.781, -3.406], [-1.927, 5.781, -3.406], [-9.634, 9.634, -3.406], [1.927, 1.927, -3.406], [-5.781, 7.708, -2.044], [-5.781, 11.561, -2.044], [-1.927, 3.854, -2.044], [-1.927, 7.708, -2.044], [-9.634, 11.561, -2.044], [1.927, 3.854, -2.044], [0.0, 7.708, -0.681], [-3.854, 7.708, -0.681], [0.0, 0.0, -0.681], [0.0, 3.854, -0.681], [-3.854, 11.561, -0.681], [-7.708, 11.561, -0.681], [-3.854, 5.781, 0.681], [-3.854, 9.634, 0.681], [0.0, 1.927, 0.681], [0.0, 5.781, 0.681], [-7.708, 9.634, 0.681], [-7.708, 13.488, 0.681], [1.927, 5.781, 2.044], [-1.927, 5.781, 2.044], [-9.634, 9.634, 2.044], [1.927, 1.927, 2.044], [-5.781, 5.781, 2.044], [-5.781, 9.634, 2.044], [-1.927, 3.854, 3.406], [-1.927, 7.708, 3.406], [-9.634, 11.561, 3.406], [1.927, 3.854, 3.406], [-5.781, 7.708, 3.406], [-5.781, 11.561, 3.406], [0.0, 0.0, 4.769], [0.0, 3.854, 4.769], [-3.854, 11.561, 4.769], [-7.708, 11.561, 4.769], [0.0, 7.708, 4.769], [-3.854, 7.708, 4.769], [0.061, 1.913, 6.126], [-0.001, 5.78, 6.114], [-7.709, 9.634, 6.168], [-7.66, 13.485, 6.142], [-3.916, 5.794, 6.126], [-3.904, 9.635, 6.141], [-1.964, 5.842, 7.422], [1.964, 5.724, 7.422], [-5.855, 5.809, 7.499], [-9.561, 13.46, 7.501], [-5.759, 13.48, 7.564], [-5.804, 9.643, 7.564], [-1.927, 3.855, 8.63], [1.994, 3.822, 8.864], [-1.997, 7.741, 8.866], [-5.854, 7.682, 8.934], [-9.564, 11.584, 8.936], [-5.779, 11.56, 8.963], [-0.058, 3.911, 10.005], [-3.798, 3.804, 10.002], [-3.918, 7.534, 10.256], [0.06, 0.173, 10.259], [-7.669, 11.637, 10.416], [-3.889, 11.487, 10.419], [0.005, 5.788, 11.317], [-0.398, 2.218, 11.557], [-3.444, 5.49, 11.557], [-7.71, 9.625, 11.996], [-4.312, 8.994, 12.084], [-7.248, 14.106, 12.085], [-7.445, 11.874, 13.117], [-4.139, 11.228, 13.126], [1.599, 5.464, 13.194], [-10.628, 12.51, 13.189], [-4.8, 6.735, 13.192], [-1.573, 6.056, 13.199], [-9.336, 9.921, 13.953], [-6.09, 9.285, 13.953], [-3.52, 4.138, 14.028], [-0.315, 3.492, 14.044], [2.842, 2.868, 14.084], [-2.844, 8.624, 14.085], [-5.819, 11.496, 14.807], [-9.02, 12.115, 14.861], [-6.461, 7.004, 14.86], [-3.235, 6.345, 14.896], [-0.661, 1.193, 14.908], [-0.009, 5.685, 14.912], [-7.52, 10.786, 15.235], [-4.281, 10.142, 15.248], [-1.721, 4.977, 15.287], [-4.9, 5.63, 15.278], [-10.745, 11.421, 15.28], [1.46, 4.369, 15.297], [-7.861, 8.495, 16.136], [-7.223, 12.985, 16.146], [-4.637, 7.848, 16.151], [-2.064, 2.712, 16.18], [-1.415, 7.194, 16.177], [1.127, 2.063, 16.184], [-0.146, 4.604, 17.072], [3.056, 3.965, 17.064], [-3.35, 5.248, 17.052], [-5.93, 10.394, 17.003], [-2.712, 9.754, 17.036], [-9.146, 11.029, 17.028], [-0.49, 2.312, 17.97], [-8.84, 13.228, 17.948], [0.161, 6.807, 17.965], [-6.278, 8.107, 17.922], [-3.058, 7.454, 17.944], [-5.633, 12.593, 17.922], [-10.551, 12.544, 18.341], [-7.345, 11.907, 18.311], [1.655, 5.482, 18.351], [-4.763, 6.767, 18.32], [-1.551, 6.12, 18.343], [-4.133, 11.269, 18.302], [-7.037, 14.109, 19.218], [-7.681, 9.618, 19.198], [1.314, 3.188, 19.243], [-1.254, 8.33, 19.221], [-1.896, 3.832, 19.243], [-4.47, 8.976, 19.2], [0.029, 5.725, 20.12], [-0.615, 1.23, 20.123], [-3.185, 6.372, 20.097], [-5.756, 11.512, 20.077], [-6.4, 7.016, 20.076], [-8.966, 12.153, 20.101], [-0.311, 3.435, 21.02], [-8.659, 14.355, 21.009], [-3.53, 4.079, 21.001], [-6.098, 9.221, 20.969], [-2.892, 8.58, 20.977], [-9.307, 9.862, 20.983], [1.191, 2.108, 21.399], [-7.164, 13.032, 21.371], [-2.021, 2.743, 21.399], [-4.6, 7.894, 21.353], [-1.382, 7.244, 21.375], [-7.809, 8.534, 21.35], [-10.711, 11.378, 22.288], [-7.5, 10.737, 22.254], [1.49, 4.306, 22.317], [-4.944, 5.598, 22.263], [-1.732, 4.952, 22.288], [-4.296, 10.096, 22.256]]}, "structure_relaxed_in_r2scan": {"lattice_angstrom": [[3.854, 3.854, 0.0], [-11.561, 11.561, 0.0], [7.17, -4.265, 37.743]], "species": ["Ta", "Ta", "Ta", "Ta", "Ta", "Ta", "B", "B", "B", "B", "B", "B", "B", "B", "B", "B", "B", "B", "Ta", "Ta", "Ta", "Ta", "Ta", "Ta", "Ta", "Ta", "Ta", "Ta", "Ta", "Ta", "P", "P", "P", "P", "P", "P", "Ga", "Ga", "Ga", "Ga", "Ga", "Ga", "P", "P", "P", "P", "P", "P", "Ga", "Ga", "Ga", "Ga", "Ga", "Ga", "P", "P", "P", "P", "P", "P", "Ga", "Ga", "Ga", "Ga", "Ga", "Ga", "P", "P", "P", "P", "P", "P", "Ga", "Ga", "Ga", "Ga", "Ga", "Ga", "P", "P", "P", "P", "P", "P", "Ga", "Ga", "Ga", "Ga", "Ga", "Ga", "P", "P", "P", "P", "P", "P", "Ga", "Ga", "Ga", "Ga", "Ga", "Ga", "P", "P", "P", "P", "P", "P", "Ga", "Ga", "Ga", "Ga", "Ga", "Ga", "P", "P", "P", "P", "P", "P", "Ga", "Ga", "Ga", "Ga", "Ga", "Ga", "P", "P", "P", "P", "P", "P", "Ta", "Ta", "Ta", "Ta", "Ta", "Ta", "Ta", "Ta", "Ta", "Ta", "Ta", "Ta", "B", "B", "B", "B", "B", "B", "B", "B", "B", "B", "B", "B", "Ta", "Ta", "Ta", "Ta", "Ta", "Ta", "Ta", "Ta", "Ta", "Ta", "Ta", "Ta", "B", "B", "B", "B", "B", "B", "B", "B", "B", "B", "B", "B", "Ta", "Ta", "Ta", "Ta", "Ta", "Ta", "Ta", "Ta", "Ta", "Ta", "Ta", "Ta", "B", "B", "B", "B", "B", "B", "B", "B", "B", "B", "B", "B", "Ta", "Ta", "Ta", "Ta", "Ta", "Ta"], "cartesian_positions_angstrom": [[2.017, 4.654, -14.639], [-10.178, 11.727, -14.626], [-1.173, 5.301, -14.608], [-6.958, 11.083, -14.587], [-3.727, 10.448, -14.561], [-4.37, 5.943, -14.562], [-1.511, 2.985, -13.733], [-0.863, 7.507, -13.72], [-6.732, 13.313, -13.698], [1.673, 2.37, -13.703], [-7.357, 8.821, -13.673], [-4.092, 8.129, -13.661], [0.638, 6.167, -13.366], [-0.014, 1.672, -13.366], [-8.382, 12.596, -13.351], [-2.563, 6.812, -13.288], [-5.129, 11.929, -13.278], [-5.737, 7.423, -13.221], [-8.093, 14.831, -12.502], [-2.869, 4.489, -12.511], [-8.787, 10.31, -12.449], [-2.273, 9.013, -12.458], [0.27, 3.847, -12.445], [-5.507, 9.651, -12.437], [-1.673, 1.873, -11.664], [-6.842, 12.179, -11.627], [-0.967, 6.441, -11.611], [-7.445, 7.71, -11.594], [-9.989, 12.836, -11.611], [-4.099, 7.041, -11.516], [-4.444, 4.768, -10.573], [-7.171, 9.97, -10.507], [-3.93, 9.31, -10.327], [-8.026, 13.861, -10.215], [0.339, 4.983, -10.098], [0.047, 2.623, -10.068], [-2.034, 5.92, -9.169], [-5.784, 13.279, -9.272], [-1.989, 9.611, -8.853], [-5.693, 9.62, -8.698], [-1.838, 1.945, -8.696], [1.897, 1.958, -8.642], [-9.617, 11.41, -7.637], [-2.015, 3.992, -7.582], [-5.738, 11.612, -7.495], [-5.794, 7.655, -7.46], [-1.973, 7.677, -7.492], [1.983, 3.885, -7.331], [-7.722, 7.707, -6.1], [-7.716, 11.553, -6.182], [-0.029, 7.719, -6.147], [-3.851, 7.698, -6.109], [0.103, -0.027, -6.11], [-0.068, 3.885, -6.147], [-7.708, 9.634, -4.769], [-7.708, 13.488, -4.769], [-3.854, 5.781, -4.769], [-3.854, 9.634, -4.769], [0.0, 1.927, -4.769], [0.0, 5.781, -4.769], [-5.781, 5.781, -3.406], [-5.781, 9.634, -3.406], [1.927, 5.781, -3.406], [-1.927, 5.781, -3.406], [-9.634, 9.634, -3.406], [1.927, 1.927, -3.406], [-5.781, 7.708, -2.044], [-5.781, 11.561, -2.044], [-1.927, 3.854, -2.044], [-1.927, 7.708, -2.044], [-9.634, 11.561, -2.044], [1.927, 3.854, -2.044], [0.0, 7.708, -0.681], [-3.854, 7.708, -0.681], [0.0, 0.0, -0.681], [0.0, 3.854, -0.681], [-3.854, 11.561, -0.681], [-7.708, 11.561, -0.681], [-3.854, 5.781, 0.681], [-3.854, 9.634, 0.681], [0.0, 1.927, 0.681], [0.0, 5.781, 0.681], [-7.708, 9.634, 0.681], [-7.708, 13.488, 0.681], [1.927, 5.781, 2.044], [-1.927, 5.781, 2.044], [-9.634, 9.634, 2.044], [1.927, 1.927, 2.044], [-5.781, 5.781, 2.044], [-5.781, 9.634, 2.044], [-1.927, 3.854, 3.406], [-1.927, 7.708, 3.406], [-9.634, 11.561, 3.406], [1.927, 3.854, 3.406], [-5.781, 7.708, 3.406], [-5.781, 11.561, 3.406], [0.0, 0.0, 4.769], [0.0, 3.854, 4.769], [-3.854, 11.561, 4.769], [-7.708, 11.561, 4.769], [0.0, 7.708, 4.769], [-3.854, 7.708, 4.769], [0.055, 1.917, 6.124], [0.002, 5.782, 6.111], [-7.706, 9.636, 6.167], [-7.663, 13.486, 6.13], [-3.908, 5.795, 6.122], [-3.898, 9.639, 6.131], [-1.96, 5.847, 7.425], [1.961, 5.728, 7.43], [-5.851, 5.821, 7.496], [-9.563, 13.464, 7.496], [-5.767, 13.476, 7.56], [-5.791, 9.652, 7.564], [-1.925, 3.863, 8.639], [1.999, 3.824, 8.862], [-1.994, 7.753, 8.855], [-5.852, 7.7, 8.932], [-9.562, 11.581, 8.923], [-5.776, 11.567, 8.971], [-0.046, 3.917, 10.01], [-3.806, 3.813, 10.006], [-3.913, 7.529, 10.259], [0.069, 0.199, 10.258], [-7.685, 11.619, 10.398], [-3.875, 11.531, 10.414], [-0.001, 5.795, 11.318], [-0.411, 2.211, 11.54], [-3.449, 5.523, 11.542], [-7.697, 9.638, 11.99], [-4.298, 8.977, 12.117], [-7.26, 14.14, 12.099], [-7.45, 11.905, 13.101], [-4.148, 11.219, 13.119], [1.599, 5.494, 13.195], [-10.646, 12.536, 13.199], [-4.788, 6.723, 13.209], [-1.588, 6.057, 13.198], [-9.331, 9.938, 13.955], [-6.092, 9.298, 13.957], [-3.511, 4.133, 14.072], [-0.337, 3.501, 14.072], [2.842, 2.871, 14.102], [-2.829, 8.619, 14.105], [-5.852, 11.516, 14.792], [-9.038, 12.124, 14.859], [-6.484, 7.018, 14.861], [-3.244, 6.353, 14.922], [-0.665, 1.189, 14.925], [-0.012, 5.688, 14.933], [-7.51, 10.793, 15.23], [-4.253, 10.128, 15.257], [-1.704, 4.984, 15.308], [-4.877, 5.625, 15.295], [-10.744, 11.436, 15.285], [1.463, 4.383, 15.299], [-7.877, 8.505, 16.125], [-7.233, 12.996, 16.142], [-4.645, 7.852, 16.162], [-2.065, 2.719, 16.203], [-1.415, 7.198, 16.198], [1.128, 2.072, 16.184], [-0.137, 4.596, 17.081], [3.056, 3.959, 17.078], [-3.336, 5.242, 17.068], [-5.93, 10.388, 16.99], [-2.704, 9.751, 17.038], [-9.143, 11.025, 17.028], [-0.5, 2.306, 17.979], [-8.852, 13.225, 17.953], [0.152, 6.801, 17.977], [-6.305, 8.117, 17.914], [-3.078, 7.463, 17.947], [-5.65, 12.594, 17.915], [-10.534, 12.528, 18.339], [-7.332, 11.897, 18.306], [1.679, 5.466, 18.36], [-4.742, 6.749, 18.322], [-1.52, 6.097, 18.354], [-4.117, 11.256, 18.293], [-7.037, 14.103, 19.216], [-7.688, 9.615, 19.192], [1.317, 3.178, 19.242], [-1.261, 8.32, 19.224], [-1.896, 3.827, 19.248], [-4.478, 8.973, 19.2], [0.041, 5.703, 20.123], [-0.603, 1.211, 20.132], [-3.172, 6.354, 20.093], [-5.749, 11.492, 20.07], [-6.392, 6.998, 20.065], [-8.956, 12.131, 20.101], [-0.322, 3.425, 21.018], [-8.665, 14.338, 21.01], [-3.545, 4.072, 20.997], [-6.113, 9.211, 20.96], [-2.912, 8.578, 20.971], [-9.317, 9.849, 20.98], [1.221, 2.079, 21.395], [-7.143, 13.008, 21.365], [-1.992, 2.717, 21.398], [-4.584, 7.873, 21.345], [-1.355, 7.216, 21.376], [-7.794, 8.513, 21.338], [-10.705, 11.356, 22.284], [-7.495, 10.714, 22.245], [1.494, 4.282, 22.317], [-4.948, 5.58, 22.248], [-1.734, 4.927, 22.295], [-4.296, 10.078, 22.244]]}}], "notes_on_the_results": {"notes": ["in cells 1, 2 and 3 the two interfaces together are rich in the semiconductor's anions, as the search could choose among a face's endings and add atoms; a real contact with fewer to draw on could have another barrier", "the search could add or remove atoms at the chemical potentials given, as if from a reservoir, and the interface energy includes what that gained; had the two crystals been their only source, with pure elements left over, the same cells would give 3.08 J/m², or less if those elements reacted in turn"]}, "run_times": ["structure search with the learned potential PET-MAD, 7 runs (176 to 252 atoms): 729 to 1,375 s each on 16 vCPUs (AMD EPYC, Intel Xeon).", "r²SCAN relaxation in our DFT code, 3 runs (176 to 213 atoms): 282 to 452 s each on 16 vCPUs (AMD EPYC, Intel Xeon).", "r²SCAN single point in our DFT code (213 atoms): 1,521 s on 16 vCPUs (Intel Xeon).", "r²SCAN single point in our DFT code (176 atoms): 192 s on 16 vCPUs (AMD EPYC).", "r²SCAN single point in our DFT code (210 atoms): 234 s on 60 vCPUs (AMD EPYC)."]}